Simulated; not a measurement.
{"material": "amorphous Ge₁₈Sb₆Se₇₆", "nominal_atomic_percent": {"Ge": 18.0, "Sb": 6.0, "Se": 76.0}, "how_its_cells_were_made": "A learned potential (a NEP) cooled 6 melts of about 100 atoms (starting temperature 1200 K) at 0.7 K/ps, under 0.3 GPa, and another, PET-MAD, annealed them. VASP, in r²SCAN+rVV10 without spin, then relaxed each glass's atoms and volume at 0 K. The melts were cooled under a load, which was chosen to bring six trial glasses near their measured densities. So fast a quench leaves more disorder than a real glass has, and the composition may really crystallise or unmix.", "cell": "Number 5 of 6. One cell's values scatter about the glass's.", "atoms_in_the_cell": {"Ge": 18, "Sb": 6, "Se": 76}, "structure": {"method": "A learned potential's quench, last relaxed in r²SCAN+rVV10 by our DFT code.", "cubic_cell_side_angstrom": 14.58, "positions_angstrom": {"Ge": [[12.04, 12.69, 3.87], [13.41, 8.31, 8.62], [4.58, 2.67, 3.67], [5.08, 10.0, 12.46], [0.97, 7.81, 3.19], [1.8, 7.44, 6.66], [8.22, 4.12, 12.8], [10.62, 14.54, 9.48], [7.97, 6.13, 8.05], [13.32, 1.13, 2.97], [8.6, 5.02, 4.81], [9.71, 12.51, 6.76], [0.32, 1.96, 14.09], [3.73, 14.27, 3.27], [6.08, 4.33, 10.57], [0.29, 4.68, 8.48], [3.45, 11.19, 3.44], [7.42, 3.97, 1.7]], "Sb": [[3.89, 2.85, 13.21], [12.12, 12.94, 14.55], [7.8, 11.7, 11.04], [12.47, 3.46, 5.54], [3.41, 9.12, 0.89], [13.09, 4.08, 11.44]], "Se": [[13.41, 13.2, 5.72], [5.54, 10.05, 3.76], [5.89, 0.69, 3.58], [0.28, 3.29, 6.57], [2.04, 1.02, 12.77], [8.0, 14.22, 11.74], [12.59, 1.13, 8.86], [0.65, 3.23, 10.3], [11.31, 8.97, 7.66], [8.52, 12.43, 14.49], [7.95, 2.47, 14.49], [2.14, 6.13, 8.6], [0.28, 9.24, 6.98], [8.34, 2.96, 3.64], [5.7, 2.27, 7.13], [2.09, 6.98, 1.3], [13.22, 7.74, 2.63], [5.59, 8.54, 10.65], [8.69, 0.76, 8.32], [2.54, 1.71, 2.88], [6.28, 5.51, 12.63], [12.25, 8.11, 11.97], [9.65, 0.25, 6.23], [10.86, 12.25, 8.86], [4.25, 2.86, 10.63], [13.13, 11.65, 2.05], [5.49, 7.69, 0.5], [1.41, 14.47, 8.6], [8.99, 4.24, 7.0], [9.33, 6.67, 9.93], [5.71, 5.64, 8.63], [6.54, 12.15, 8.85], [13.38, 8.86, 0.59], [1.01, 4.02, 0.5], [0.13, 0.31, 4.74], [5.39, 12.27, 11.91], [7.01, 11.92, 3.54], [7.8, 7.86, 6.42], [5.13, 4.44, 2.12], [9.83, 8.93, 9.47], [3.12, 12.86, 5.1], [4.17, 10.11, 7.45], [3.61, 9.29, 9.54], [10.29, 0.19, 11.82], [10.61, 11.17, 5.0], [3.54, 12.65, 1.54], [12.03, 6.04, 5.58], [8.22, 3.27, 10.59], [8.37, 6.13, 1.34], [11.14, 0.18, 3.1], [10.46, 6.18, 3.84], [14.57, 0.25, 1.13], [7.64, 11.37, 6.92], [8.71, 11.36, 2.09], [0.19, 12.64, 9.36], [6.71, 6.46, 4.87], [3.74, 14.04, 8.99], [12.77, 2.06, 13.07], [6.56, 9.64, 14.3], [1.26, 6.07, 4.81], [11.59, 3.16, 9.44], [13.63, 7.08, 13.55], [13.76, 13.55, 11.32], [14.18, 12.07, 13.19], [4.23, 3.59, 5.87], [10.33, 11.16, 13.73], [2.21, 4.84, 13.23], [4.78, 0.1, 6.99], [2.81, 9.64, 13.0], [12.87, 5.97, 8.72], [10.25, 5.34, 13.01], [3.96, 8.19, 6.1], [13.77, 9.41, 10.69], [1.35, 10.09, 3.81], [10.5, 5.28, 0.79], [13.21, 3.48, 3.02]]}}, "density": {"method": "The volume that VASP's r²SCAN+rVV10 gave after the learned potential's quench.", "known_error": "It was about 4% under the measured density in 32 chalcogenide glasses and films.", "g_per_cm3": 4.31}, "thermal_conductivity": {"method": "Calculated by the harmonic theory of Allen and Feldman, in r²SCAN+rVV10 without spin, by our plane-wave PAW DFT code. That relaxed the cell's atoms again at its volume, to 0.003 eV/Å, and found its force constants by perturbation theory, at 300 eV and Γ. They were interpolated to 4×4×4 wavevectors, with the long-ranged forces of the Born charges. A mode's diffusivity sums its couplings to the others by the heat flux, and we gave that sum's delta function a Gaussian's standard deviation of 0.36 meV, which is four spacings of the lower half of the modes. The modes have Bose–Einstein statistics, and the structure is frozen at every temperature. Anharmonicity, the long free paths of sound waves, any electrons' heat and a film's interfaces are left out.", "known_error": "It usually reads low, and it failed its check on changes. For about 35 chalcogenide glasses and films at room temperature, it gave a median of about 0.75 of the measured value, and 0.6 to 1.15 for eight in ten. Most bulk selenides read about 0.7, as did Ge₂Sb₂Te₅, the best-measured film, while one laboratory's films and two Te-rich glasses mostly read high. It followed the changes among bulk Ge–Ga–Se glasses, but among like tellurides it did worse than assuming none. Other temperatures are unchecked, and many such glasses soften or crystallise below 600 K.", "at_300_k_w_per_m_k": 0.145, "along_x_y_and_z_at_300_k_w_per_m_k": [0.132, 0.11, 0.193], "by_temperature_w_per_m_k": {"100 K": 0.132, "150 K": 0.139, "200 K": 0.142, "250 K": 0.144, "300 K": 0.145, "400 K": 0.146, "500 K": 0.147, "600 K": 0.147}}, "dielectric_response": {"method": "Perturbation theory in r²SCAN+rVV10 by our DFT code, on one shifted k-point, with the ions' part from the harmonic modes at Γ. One soft mode can dominate that part in a cell.", "known_error": "These weren't checked against measurements, and defect levels in a quenched cell's gap can inflate them. In 99 chalcogenide cells the electronic constant was a median 6% above that of a method in VASP, and the static one 9%.", "electronic_dielectric_constant": 6.71, "static_dielectric_constant": 8.88, "mean_born_charges_e": {"Ge": 2.43, "Sb": 2.25, "Se": -0.75}}, "run_times": ["r²SCAN+rVV10 relaxation, perturbation theory with a field and Allen–Feldman sums in our DFT code (100 atoms): 1,121 s on 16 vCPUs (AMD EPYC)."]}